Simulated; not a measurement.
{"formula": "BaScS2F", "space_group": "P4/mmm", "property": "dielectric response", "method": {"name": "r²SCAN perturbation theory, at 0 K", "program": "dft"}, "notes": ["The indices and the reflectance, at normal incidence, hold well below the gap and above the vibrations, and the polarisability is by Clausius and Mossotti's relation. A single permittivity is a mean over directions, and the single index and the reflectance follow from the mean electronic permittivity. The principal indices are listed lowest first, and the birefringence is their spread.", "Tensors have x along a and y in the plane of a and b, and a Born tensor is that of the atom at its site's listed position, with a row for each direction of the field.", "The listed frequencies are harmonic, at Γ and transverse, with each degenerate set given once. Stability away from Γ wasn't calculated.", "The remaining notes are on the crystal's structure and ground state.", "The gap in r²SCAN is typically 20 to 30% too narrow, by our tests."], "caution": "Some of these results are doubtful; see the notes after them.", "structure": {"cell": {"a": 5.106, "c": 4.153}, "sites": [["Ba", "1a", 0, 0, 0], ["Sc", "1d", 0.5, 0.5, 0.5], ["S", "2e", 0, 0.5, 0.5], ["F", "1c", 0.5, 0.5, 0]], "relaxed_in": "r²SCAN", "starting_structure": "a calculated one from the Alexandria database"}, "values": {"static_permittivity": 23.0, "electronic_permittivity": 5.36, "ionic_permittivity": 17.6, "refractive_index": 2.31, "principal_refractive_indices": [2.032, 2.444, 2.444], "birefringence": 0.413, "reflectance_below_the_gap": 0.157, "electronic_polarisability_Å3_per_formula_unit": 15.3, "static_permittivity_tensor": [[27.6, 0, 0], [0, 27.6, 0], [0, 0, 13.9]], "electronic_permittivity_tensor": [[5.97, 0, 0], [0, 5.97, 0], [0, 0, 4.13]], "born_charges_e": [{"site": "Ba", "mean": 2.71, "tensor": [[2.58, 0, 0], [0, 2.58, 0], [0, 0, 2.97]]}, {"site": "Sc", "mean": 4.46, "tensor": [[5.12, 0, 0], [0, 5.12, 0], [0, 0, 3.15]]}, {"site": "S", "mean": -2.72, "tensor": [[-4.08, 0, 0], [0, -2.46, 0], [0, 0, -1.63]]}, {"site": "F", "mean": -1.73, "tensor": [[-1.16, 0, 0], [0, -1.16, 0], [0, 0, -2.86]]}], "infrared_active_frequencies_cm-1": [71, 102, 166, 170, 183, 302, 388], "permittivity_that_each_adds": [4.25, 1.29, 2.2, 1.43, 6.56, 1.37, 0.52], "other_optical_frequencies_cm-1": [133], "highest_polar_longitudinal_frequency_cm-1": 471}, "ground_state": {"method": "r²SCAN", "program": "dft", "energy_above_hull_meV_per_atom": 0, "magnetic_order": "none"}, "notes_on_the_results": {"notes": ["The k-mesh may be coarse for the vibrations. It wasn't refined further, since a small error in their forces would change the static permittivity by under 4%.", "Of the 17.6 that the ions add to the mean permittivity, 6.56 comes from the vibration at 183 cm⁻¹ (kinetic energy 60% Sc and 32% F), 4.25 from that at 71 cm⁻¹ (38% Ba, 36% F, 14% Sc and 12% S) and 2.20 from that at 166 cm⁻¹ (75% S and 15% F). The polar vibrations' mean frequency, weighted by what each adds and taken over inverse squares, is 115 cm⁻¹.", "The lowest optical vibration's kinetic energy is 38% Ba, 36% F, 14% Sc and 12% S, and the highest one's 80% F and 17% Sc.", "The structure's symmetry forbids piezoelectricity."], "on_the_method": {"known_error": "In our tests against measurements, in r²SCAN, electronic permittivities over 5, in transition metals' compounds, were typically 16% too high (12 crystals), and static ones from 20 to 40 were 16% off (20, mostly measured at room temperature)."}}, "run_times": {"this_property": ["r²SCAN DFPT Γ-point phonons, permittivity and Born charges with their ground state (5 atoms, 128 k-points, 250-point k-mesh for the density and further k-points of its own for the field's response): 66 s on 4 vCPUs (Intel Xeon)."]}}